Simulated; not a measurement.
{"formula": "CsNa3Li12Ge4O16", "space_group": "I4/m", "property": "effective masses", "method": {"name": "r²SCAN without spin–orbit coupling or phonons, as the bare bands' conductivity masses, averaged over each edge's carriers at 300 K", "program": "The DFT code and BoltzTraP2 26.3.1", "known_error": "We have no test on bands as narrow as its holes', whose masses depend strongly on the functional, and whose real carriers often hop as small polarons, while in our tests the electrons' masses of 12 semiconductors were 8% off HSE06's."}, "notes": ["A carrier's mass is the harmonic mean over directions.", "The distance to the next band is the least at one k-point, among the states within 0.1 eV of the edge.", "Coordinates of k are in the reciprocal axes of the conventional cell.", "The remaining notes are on the crystal's structure and ground state.", "The gap in r²SCAN is typically 20 to 30% too narrow, by our tests."], "structure": {"cell": {"a": 11.141, "c": 6.472}, "sites": [["Cs", "2a", 0, 0, 0], ["Na", "2b", 0, 0, 0.5], ["Na", "4d", 0, 0.5, 0.25], ["Li", "8h", 0.0787, 0.284, 0], ["Li", "16i", 0.1013, 0.7662, 0.2547], ["Ge", "8h", 0.2184, 0.5812, 0], ["O", "8h", 0.096, 0.6798, 0], ["O", "8h", 0.1617, 0.4321, 0], ["O", "16i", 0.0894, 0.1938, 0.2748]], "relaxed_in": "r²SCAN", "starting_structure": "a calculated one from the Materials Project"}, "values": {"electron_mass_mₑ": 0.51, "electron_density_of_states_mass_mₑ": 0.5, "effective_density_of_conduction_states_at_300_K_per_cm3": 9e+18, "conduction_bottom_at": "Γ", "distance_to_the_next_conduction_band_eV": 1.51, "hole_mass_mₑ": 4.4, "hole_masses_by_direction_mₑ": {"in the ab plane": 4.0, "along c": 5.5}, "hole_density_of_states_mass_mₑ": 5.6, "effective_density_of_valence_states_at_300_K_per_cm3": 3.3e+20, "valence_top_at": "near k = (0, 0, 0.33)", "distance_to_the_next_valence_band_eV": 0.04}, "ground_state": {"method": "r²SCAN", "program": "dft", "energy_above_hull_meV_per_atom": 1, "magnetic_order": "none"}, "run_times": {"this_property": ["r²SCAN single point with band energies, 5 runs (36 atoms, 24 k-points): from 13 s (bands at 28 k-points) to 50 s (bands at 320 k-points) on 16 vCPUs (AMD EPYC), summing to 2.7 min.", "BoltzTraP2, band interpolation and Boltzmann transport (36 atoms, 11 bands, 325 irreducible k-points): 4 s on 4 vCPUs (AMD EPYC).", "Together these used 43 vCPU-minutes."]}}